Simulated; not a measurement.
{"formula": "Cu3RuS4", "space_group": "I-42m", "property": "Mössbauer parameters", "of": {"nucleus": "99Ru"}, "method": {"name": "r²SCAN", "program": "dft", "known_error": "In our tests its isomer shifts missed 11 measured ones by 0.06 mm/s on average, of a range of 1.9."}, "notes": ["The parameters are for atoms at rest. Velocities are for the γ ray of 89.4 keV. The coupling is eQVzz, for the excited level's tabulated quadrupole moment Q of +231 mb (Stone, IAEA, INDC(NDS)-0833, 2021).", "The isomer shift is against Ru metal, from the density at the nucleus by a straight line that is fitted to the measured shifts of 11 sites. Four of those are complex ions, which we calculated in salts of our own choice. We haven't compared this nucleus's calculated couplings with measured ones."], "structure": {"cell": {"a": 5.225, "c": 10.31}, "sites": [["Cu", "2a", 0, 0, 0], ["Cu", "4d", 0, 0.5, 0.25], ["Ru", "2b", 0, 0, 0.5], ["S", "8i", 0.2457, 0.2457, 0.3758]], "relaxed_in": "r²SCAN", "starting_structure": "a calculated one from the Open Quantum Materials Database"}, "values": {"sites": {"Ru": {"isomer_shift_mm_per_s": -0.18, "quadrupole_coupling_mm_per_s": -0.16, "Vzz_1e21_V_per_m2": -2.07, "asymmetry": 0, "Vzz_axis": "along c"}}}, "ground_state": {"method": "r²SCAN", "program": "dft", "energy_above_hull_meV_per_atom": 93, "magnetic_order": "none"}, "notes_on_the_results": {"notes": ["By Löwdin's projections, Ru's d orbitals hold 7.07 electrons, and dxy + dx²−y² − (dxz + dyz)/2 − dz² is −0.06, with z along the axis of Vzz. These counts move charge from anions to cations, so they compare only between sites with like neighbours, and to about 0.03 electron. A positive imbalance makes Vzz more positive, but uneven p orbitals, which aren't counted, often outweigh it."]}, "run_times": {"this_property": ["r²SCAN single point with electric field gradients (8 atoms, 3,200 k-points): 10 s on 16 vCPUs (AMD EPYC).", "r²SCAN single point with electric field gradients (8 atoms, 1,600 k-points): 57 s on 4 vCPUs (Intel Xeon).", "r²SCAN single point (8 atoms, 600 k-points): 30 s on 4 vCPUs (Intel Xeon).", "Together these used 8.5 vCPU-minutes."]}}